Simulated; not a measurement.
{"formula": "AlPS4", "space_group": "I222", "property": "effective masses", "method": {"name": "r²SCAN+rVV10 without spin–orbit coupling or phonons, as the bare bands' conductivity masses, averaged over each edge's carriers at 300 K", "program": "The DFT code and BoltzTraP2 26.3.1", "known_error": "In our tests against HSE06 with spin–orbit coupling, r²SCAN's mean masses were 8% off for the electrons of 12 semiconductors and 13% off for the holes of nine, which were mostly too light."}, "notes": ["A carrier's mass is the harmonic mean over directions.", "The distance to the next band is the least at one k-point, among the states within 0.1 eV of the edge.", "Coordinates of k are in the reciprocal axes of the conventional cell.", "The remaining notes are on the crystal's structure and ground state.", "The gap in r²SCAN+rVV10 is typically 20 to 30% too narrow, by our tests."], "values": {"electron_mass_mₑ": 1.0, "electron_masses_by_direction_mₑ": {"along c": 0.68, "along b": 0.98, "along a": 2.7}, "electron_density_of_states_mass_mₑ": 1.2, "effective_density_of_conduction_states_at_300_K_per_cm3": 3.4e+19, "conduction_bottom_at": "zone-boundary point k = (0, 0, 1)", "distance_to_the_next_conduction_band_eV": 1.19, "hole_mass_mₑ": 2.0, "hole_masses_by_direction_mₑ": {"along b": 1.5, "along a": 1.7, "along c": 4.0}, "hole_density_of_states_mass_mₑ": 3.1, "effective_density_of_valence_states_at_300_K_per_cm3": 1.4e+20, "valence_top_at": "near k = (0, 0.58, 0)", "distance_to_the_next_valence_band_eV": 0.82}, "structure": {"cell": {"a": 5.652, "b": 5.681, "c": 9.124}, "sites": [["Al", "2a", 0, 0, 0], ["P", "2b", 0.5, 0, 0], ["S", "8k", 0.2233, 0.2941, 0.3765]], "relaxed_in": "r²SCAN+rVV10", "starting_structure": "a calculated one from the Materials Project"}, "ground_state": {"method": "r²SCAN+rVV10", "program": "dft", "energy_above_hull_meV_per_atom": 10, "magnetic_order": "none"}, "notes_on_the_results": {"notes": ["The remaining notes are on the crystal's structure and ground state.", "The crystal lies 10 meV per atom above another structure of this formula, one built by analogy with a form of GaPS₄, in space group P2_1/c."]}, "run_times": {"this_property": ["r²SCAN+rVV10 single point with band energies, 2 runs (6 atoms, 72 k-points): 6 s (bands at 1 k-point) and 10 s (bands at 72 k-points) on 4 vCPUs (AMD EPYC).", "r²SCAN+rVV10 single point with band energies, 4 runs (6 atoms, 72 k-points): from 7 s (bands at 222 k-points) to 14 s (bands at 320 k-points) on 16 vCPUs (AMD EPYC), summing to 36 s.", "BoltzTraP2, band interpolation and Boltzmann transport (6 atoms, 2 bands, 537 irreducible k-points): 7 s on 4 vCPUs (AMD EPYC).", "Together these used 11 vCPU-minutes."]}}